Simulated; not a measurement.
{"formula": "Sr2BiScO6", "space_group": "P2_1/c", "property": "point defect", "of": {"defect": "O vacancy", "site": ["O", "4e", 0.2512, 0.7135, 0.0391]}, "method": {"name": "DD-RSH-CAM supercell at one k-point, with the atoms held where r²SCAN left them after a search in PBEsol, and corrected for its size", "program": "VASP 6.6.1, with our DFT code for the band gap and the permittivities, and pydefect 0.10.1 for the correction", "known_error": "Seven anion vacancies' levels were 0.2 eV from measured ones on average."}, "notes": ["The remaining notes are on the crystal's structure and ground state.", "The gap in r²SCAN is typically 20 to 30% too narrow, by our tests."], "caution": "Some of these results are doubtful; see the notes after them.", "structure": {"cell": {"a": 5.784, "b": 5.827, "c": 10.031, "beta": 125.2}, "sites": [["Sr", "4e", 0.2572, 0.0334, 0.7501], ["Bi", "2a", 0, 0, 0], ["Sc", "2d", 0.5, 0, 0.5], ["O", "4e", 0.1758, 0.0187, 0.2499], ["O", "4e", 0.2512, 0.7135, 0.0391], ["O", "4e", 0.3257, 0.2134, 0.0391]], "relaxed_in": "r²SCAN", "starting_structure": "a calculated one from the Alexandria database"}, "values": {"host_band_gap_eV": 5.01, "stable_charges": [2, 1, 0], "further_charges_may_be_stable": true, "transition_levels": [{"charges": "+2/+1", "above_valence_band_eV": 2.71, "below_conduction_band_eV": 2.3}, {"charges": "+1/0", "above_valence_band_eV": 2.8, "below_conduction_band_eV": 2.21}]}, "ground_state": {"method": "r²SCAN", "program": "our DFT code", "energy_above_hull_meV_per_atom": 0, "magnetic_order": "none"}, "notes_on_the_results": {"notes": ["Charges from +2 to 0 were calculated, in a supercell of 80 atoms whose images lie 11.6 Å apart. There, at one mean-value k-point, away from Γ, VASP relaxed eight defect structures with PBEsol, and then, with r²SCAN, the best at each charge that the defect held. A relaxation stops, often at its first step in the second functional, once it is predicted to gain under 4 meV more in the first or 8 meV in the second, and that gain is counted. One that runs out of steps may have up to 50 meV left. The size correction (after Kumagai and Oba) uses a static permittivity of 19 to 22 by axis. Of three sites it is on the one that is lowest at a charge of +2, by 0.02 and 0.05 eV in PBEsol. Its other charges were started only there, and on another site its levels may differ.", "VASP then ran DD-RSH-CAM on three of the defect's structures and on the perfect cell, with the atoms held. Those are the states that were stable in r²SCAN or might become so, and the hybrid hasn't tested any other charge. The valence-band top is the perfect cell's highest level, moved by r²SCAN's step from its k-point to the true top, and the gap of 5.0 eV is DD-RSH-CAM's by our DFT code. These values leave out spin–orbit coupling, which widens the ground state's gap by 0.04 eV. DD-RSH-CAM's share of exact exchange falls from 100% at short range to 23% at long range, which is the inverse of the crystal's electronic permittivity, and is half way between at 0.3 Å.", "As the Fermi level rises through the gap, the defect's charge goes from +2 to +1, then 0. (+2/+1) lies 2.71 eV above the valence-band top and 2.30 eV below the conduction-band bottom. (+1/0) lies 2.80 eV above the valence-band top and 2.21 eV below the conduction-band bottom. No negative state was found to be stable in the gap.", "Counting from the valence-band top, the study from r²SCAN's energies, in HSE06's gap of 3.7 eV, has (+2/+1) at 1.92 eV; (+1/0) at 1.97 eV. That puts (+2/+1) 1.79 eV and (+1/0) 1.73 eV below HSE06's conduction-band bottom.", "At a charge of +2, its nearest Bi (at first 2.10 Å away) moves about 0.2 Å outwards, its nearest Sc (at first 2.10 Å away) moves about 0.2 Å outwards, and its nearest Sr (at first 2.54 Å away) moves about 0.15 Å outwards. At a charge of +1, with one unpaired electron and 90% of the atoms' spin on four O and one Bi, its nearest Bi (at first 2.10 Å away) moves by under 0.05 Å on average, its nearest Sc (at first 2.10 Å away) moves about 0.2 Å outwards, and its nearest Sr (at first 2.54 Å away) moves about 0.15 Å outwards. At a charge of 0, its nearest Bi (at first 2.10 Å away) moves about 0.2 Å inwards, its nearest Sc (at first 2.10 Å away) moves about 0.15 Å outwards, and its nearest Sr (at first 2.54 Å away) moves about 0.15 Å outwards.", "At a charge of 0, DD-RSH-CAM leaves a force of 1.2 eV/Å, net of any in the perfect cell, on an atom, so that state might gain up to some tenths of an eV by relaxing.", "No run was made at a negative charge, since the search stops where PBEsol shows no level of the defect's own for more electrons, so such a state isn't ruled out.", "The charge +1 is stable by only 0.04 eV, which is within this method's error, so it may not be stable at all. In our tests on nine oxides of Zn, Cd or main-group metals, DD-RSH-CAM's gap was always wider than the measured one, by 0.7 eV on average. So this gap may be too wide, and levels may lie nearer one edge or both than is given."]}, "run_times": {"this_property": ["Our DFT code, r²SCAN DFPT permittivity and Born charges with their ground state (20 atoms, 60 k-points, 144-point k-mesh for the field's response in a reduced basis): 3.9 min on 16 vCPUs (Intel Xeon).", "Our DFT code, RPA@r²SCAN dielectric matrix at one q-point with its ground state (20 atoms, 2 k-points, 1,152 empty bands, 150 eV screening cutoff): 18 s on 16 vCPUs (AMD EPYC).", "Our DFT code, DD-RSH-CAM single point (20 atoms, 36 k-points): 54 s on 16 vCPUs (AMD EPYC).", "Our DFT code, DD-RSH-CAM's screened stand-in single point with band energies (20 atoms, 36 k-points, bands at 5 k-points): 2.0 min on 16 vCPUs (AMD EPYC).", "Our DFT code, r²SCAN single point (20 atoms, 36 k-points): 10 s on 4 vCPUs (Intel Xeon).", "Our DFT code, HSE06 single point with band energies (20 atoms, 36 k-points, bands at 5 k-points): 91 s on 16 vCPUs (Intel Xeon).", "Our DFT code, r²SCAN single point with band energies (20 atoms, 64 k-points, bands at 4 k-points): 52 s on 4 vCPUs (Intel Xeon).", "Our DFT code, r²SCAN DFPT Γ-point phonons, permittivity and Born charges with their ground state (20 atoms, 60 k-points, 144-point k-mesh for the field's response in a reduced basis): 12 min on 16 vCPUs (Intel Xeon).", "pydefect, finite-size charge corrections, 10 runs: 2 to 3 s each on 4 vCPUs (AMD EPYC), summing to 24 s.", "Its runs, timed or not, include those on the perfect crystal, and the semilocal search for the defect's structures."]}}